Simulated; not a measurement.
{"material": "RuGa on AlN(0001)", "family": "contacts to nitride semiconductors", "design": {"semiconductor": "AlN", "face": "(0001)", "contact": "RuGa"}, "name": "RuGa on AlN(0001)", "semiconductor": "AlN", "semiconductor_face": "(0001)", "contact": "RuGa", "contact_structure": "relaxed from COD 1523920", "contact_space_group": "Pm-3m", "spin": "none, so any magnetic order is left out", "terminating_element": null, "segregated_element": null, "method": "Periodic cells of alternating semiconductor and contact, each with two interfaces and its own orientation of the contact, which takes the strain. The learned potential PET-MAD chose each cell's endings and arrangement. Our DFT code then relaxed all but the semiconductor's middle in r²SCAN (PAW, 480 eV). A barrier joins r²SCAN's Fermi level to the bulk's HSE06 band edges through the electrostatic potential in that middle, with spin–orbit coupling in the valence edge. It is the named face's, and the interface energy is the mean of that face's and the opposite one's. The interface energy is against the bulk semiconductor and the strained contact, whose strain energy is the learned potential's, at the chemical potentials given, which are in the middle of any range that is left free, and against the pure element for any added atoms. That with no reservoir has each cell at the potentials that favour it least, of those that the two crystals allow. A relaxation has settled once its forces are under 0.12 eV/Å and the next step promises under 0.03 eV, or once they are under 0.35 eV/Å and two steps have gained under 0.03 eV.", "check_against_measurements": {"summary": "This method failed its comparison with measurements on such contacts. Against published electron barriers of 13 contacts on GaN and AlN, it was 1.16 eV off (root mean square), though studies of n-type and p-type layers differ by more than that among themselves. Within one study, the difference between two contacts was 1.00 eV off, which is worse than the 0.42 eV of predicting none. AlGaN₂, BN, most compounds and interface energies are unchecked. That comparison came before the search was made to favour stoichiometric faces, and a rerun of most of its cases was still worse than predicting none. The calculated gaps of GaN and AlN are 3.15 and 5.61 eV, against a measured 3.43 (Liu et al., MRS Proceedings) and 6.02 (Physical Review B 82, 075208, 2010). So these values are this method's, and aren't known to be a real contact's.", "properties": {}}, "notes": ["with one cell, the barrier is that of the arrangement found, and another search could give a different one", "on this polar face the barrier is rough, as the potential's slope in the semiconductor's middle is followed in a straight line to the face", "every interface is clean and at 0 K; the search lets the outer 3 to 4 Å of each crystal mix, which for a reactive metal can take up most or all of the contact, as that may be only 11 Å thick", "the search is short and can miss the lowest arrangement, and the barriers have no image lowering or band bending", "the k-mesh is shifted to leave out the zone's centre, so states at a band's very edge aren't sampled; a negative barrier means that the Fermi level lies in the band, and its size is rough", "VASP supplied the band edges' small steps from the k-mesh to the true extrema, and the spin–orbit shift", "in choosing the cells, any more or less N than a stoichiometric face has was priced at whichever end of the semiconductor's range of chemical potentials favours it least", "the search could add or remove outer atoms, so the element that meets the contact needn't be the one that usually ends this face"], "electron_barrier_eV": 2.5, "hole_barrier_eV": 3.11, "hse06_band_gap_eV": 5.61, "interface_energy_J_per_m2": 2.37, "interface_energy_with_no_reservoir_J_per_m2": 2.64, "values_are": "means over the cells", "cells_without_a_result": 0, "barrier_standard_error_eV": 0.27, "barrier_standard_error_is": "from the 0.27 eV by which such a contact's cells usually scatter", "chemical_potentials_against_the_elements_eV": {"Al": -1.63, "N": -1.63, "Ru": -0.32, "Ga": -0.32}, "cells": [{"contact_face": "(111)", "contact_strains_percent": [-3.1, -3.1], "area_angstrom2": 58.5, "formula": "Al63Ga32N63Ru26", "electron_barrier_eV": 2.5, "hole_barrier_eV": 3.11, "interface_energy_J_per_m2": 2.37, "rough_electron_barrier_at_the_opposite_face_eV": 3.33, "k_mesh": [4, 4, 1], "largest_force_eV_per_angstrom": 0.108, "relaxation_settled": true, "thickest_mixed_layer_angstrom": 0.0, "contact_atoms": 58, "contact_atoms_over_3.6_angstrom_from_the_semiconductors": 44, "structure_from_the_learned_potential": {"lattice_angstrom": [[-1.553, 8.069, 0.0], [-6.212, -5.38, 0.0], [0.098, -2.445, 36.782]], "species": ["Ru", "Ru", "Ru", "Ru", "Ga", "Ga", "Ga", "Ga", "Ru", "Ru", "Ru", "Ga", "Ga", "Ga", "Ga", "N", "N", "N", "N", "N", "N", "N", "Al", "Al", "Al", "Al", "Al", "Al", "Al", "N", "N", "N", "N", "N", "N", "N", "Al", "Al", "Al", "Al", "Al", "Al", "Al", "N", "N", "N", "N", "N", "N", "N", "Al", "Al", "Al", "Al", "Al", "Al", "Al", "N", "N", "N", "N", "N", "N", "N", "Al", "Al", "Al", "Al", "Al", "Al", "Al", "N", "N", "N", "N", "N", "N", "N", "Al", "Al", "Al", "Al", "Al", "Al", "Al", "N", "N", "N", "N", "N", "N", "N", "Al", "Al", "Al", "Al", "Al", "Al", "Al", "N", "N", "N", "N", "N", "N", "N", "Al", "Al", "Al", "Al", "Al", "Al", "Al", "N", "N", "N", "N", "N", "N", "N", "Al", "Al", "Al", "Al", "Al", "Al", "Al", "N", "N", "N", "N", "N", "N", "N", "Al", "Al", "Al", "Al", "Al", "Al", "Al", "Ga", "Ga", "Ga", "Ga", "Ru", "Ru", "Ru", "Ga", "Ga", "Ga", "Ga", "Ru", "Ru", "Ru", "Ru", "Ga", "Ga", "Ga", "Ga", "Ru", "Ru", "Ru", "Ru", "Ga", "Ga", "Ga", "Ga", "Ru", "Ru", "Ru", "Ru", "Ga", "Ga", "Ga", "Ga", "Ru", "Ru", "Ru", "Ru", "Ga", "Ga", "Ga", "Ga"], "cartesian_positions_angstrom": [[-6.255, -4.037, -14.546], [-7.042, -0.022, -14.512], [-3.151, -1.285, -14.489], [-3.983, 2.73, -14.456], [-5.514, -1.752, -13.721], [-6.268, 2.245, -13.698], [-2.377, 0.934, -13.698], [-3.173, 4.937, -13.647], [-2.314, 7.06, -12.636], [-1.614, 3.052, -12.545], [-3.994, -3.227, -12.493], [-6.83, -0.057, -12.052], [-6.228, -4.145, -12.048], [-4.064, 2.846, -12.036], [-3.154, -0.956, -11.982], [-0.024, 0.064, -10.323], [-4.643, -2.734, -10.286], [-1.54, 2.69, -10.294], [-3.154, -0.07, -10.265], [-6.238, 0.01, -10.242], [-4.611, 2.665, -10.227], [-3.094, 5.416, -10.194], [-6.224, 1.823, -9.714], [-3.058, 1.738, -9.685], [-4.629, 4.508, -9.671], [-4.706, -0.938, -9.661], [-1.536, -0.898, -9.656], [-1.604, 4.465, -9.651], [-6.208, -3.533, -9.598], [-6.22, 1.801, -7.811], [-3.093, 1.775, -7.791], [-4.673, -0.906, -7.776], [-4.661, 4.479, -7.768], [-1.544, -0.874, -7.761], [-1.552, 4.468, -7.758], [-6.211, -3.579, -7.744], [-4.655, 2.684, -7.192], [-3.106, 5.385, -7.187], [-6.22, 0.004, -7.178], [-3.109, -0.008, -7.17], [-7.76, 2.69, -7.156], [-4.648, -2.691, -7.151], [-1.562, 2.688, -7.148], [-4.657, -2.69, -5.266], [-6.212, 0.004, -5.282], [-3.11, -0.003, -5.277], [-4.658, 2.684, -5.291], [0.004, -0.001, -5.27], [-1.557, 2.687, -5.264], [-3.106, 5.381, -5.284], [-6.211, -3.587, -4.672], [-1.555, 4.486, -4.68], [-4.662, -0.896, -4.676], [-6.208, 1.793, -4.676], [-1.554, -0.899, -4.679], [-3.11, 1.789, -4.675], [-4.654, 4.479, -4.681], [-6.212, -3.586, -2.781], [-1.553, 4.483, -2.781], [-4.659, -0.897, -2.781], [-6.212, 1.793, -2.781], [-1.553, -0.897, -2.781], [-3.106, 1.793, -2.781], [-4.659, 4.483, -2.781], [-4.659, -2.69, -2.193], [-6.212, 0.0, -2.193], [-3.106, 0.0, -2.193], [-4.659, 2.69, -2.193], [0.0, 0.0, -2.193], [-1.553, 2.69, -2.193], [-3.106, 5.38, -2.193], [-4.659, -2.69, -0.294], [-6.212, 0.0, -0.294], [-3.106, 0.0, -0.294], [-4.659, 2.69, -0.294], [0.0, 0.0, -0.294], [-1.553, 2.69, -0.294], [-3.106, 5.38, -0.294], [-6.212, -3.586, 0.294], [-1.553, 4.483, 0.294], [-4.659, -0.897, 0.294], [-6.212, 1.793, 0.294], [-1.553, -0.897, 0.294], [-3.106, 1.793, 0.294], [-4.659, 4.483, 0.294], [-6.212, -3.586, 2.193], [-1.553, 4.483, 2.193], [-4.659, -0.897, 2.193], [-6.212, 1.793, 2.193], [-1.553, -0.897, 2.193], [-3.106, 1.793, 2.193], [-4.659, 4.483, 2.193], [-4.659, -2.69, 2.781], [-6.212, 0.0, 2.781], [-3.106, 0.0, 2.781], [-4.659, 2.69, 2.781], [0.0, 0.0, 2.781], [-1.553, 2.69, 2.781], [-3.106, 5.38, 2.781], [-4.663, -2.687, 4.692], [-6.213, 0.0, 4.677], [-3.106, 0.001, 4.694], [-4.661, 2.684, 4.692], [0.0, -0.002, 4.691], [-1.554, 2.69, 4.691], [-3.101, 5.381, 4.692], [-6.216, -3.59, 5.264], [-1.542, 4.484, 5.266], [-4.668, -0.888, 5.262], [-6.215, 1.782, 5.267], [-1.553, -0.894, 5.266], [-3.104, 1.794, 5.268], [-4.658, 4.482, 5.247], [-4.657, 4.482, 7.153], [-4.675, -0.882, 7.17], [-1.534, 4.486, 7.177], [-6.216, -3.595, 7.183], [-6.214, 1.774, 7.18], [-1.554, -0.892, 7.19], [-3.103, 1.798, 7.193], [-4.657, -2.676, 7.693], [-3.094, 5.367, 7.707], [-4.677, 2.69, 7.717], [-3.125, -0.005, 7.736], [-1.547, 2.706, 7.748], [-7.748, 2.678, 7.748], [-6.214, -0.001, 7.825], [-4.648, -2.686, 9.596], [-3.109, 5.362, 9.619], [-4.676, 2.712, 9.638], [-3.136, -0.01, 9.664], [-7.738, 2.674, 9.683], [-1.547, 2.705, 9.683], [-6.215, -0.008, 9.78], [-3.129, 1.792, 10.148], [-1.552, -0.903, 10.142], [-6.193, -3.569, 10.17], [-4.668, 4.502, 10.132], [-4.632, -0.969, 10.381], [-1.623, 4.483, 10.415], [-6.166, 1.824, 10.423], [-6.184, -0.162, 12.445], [-2.218, -1.396, 12.552], [-5.489, -4.241, 12.557], [-2.987, 2.415, 12.596], [-4.598, -1.946, 13.001], [-5.418, 2.065, 13.089], [-2.268, 4.719, 13.107], [-4.62, 4.308, 14.127], [-1.515, 6.99, 14.162], [-3.842, 0.256, 14.159], [-0.73, 2.952, 14.16], [-2.289, -1.526, 15.012], [-5.399, -4.216, 15.013], [-6.167, -0.188, 15.016], [-3.066, 2.497, 15.039], [-5.398, 2.053, 15.936], [-2.289, 4.746, 15.94], [-4.618, -1.98, 15.932], [-1.512, 0.709, 15.97], [-0.734, 2.955, 16.825], [-3.844, 0.261, 16.825], [-1.515, 6.983, 16.827], [-4.62, 4.296, 16.827], [-6.173, -0.186, 17.743], [-3.062, 2.501, 17.76], [-5.401, -4.225, 17.752], [-2.288, -1.528, 17.756], [-1.513, 0.712, 18.652], [-4.617, -1.982, 18.624], [-2.293, 4.745, 18.642], [-5.393, 2.056, 18.632], [-0.732, 2.951, 19.527], [-3.85, 0.258, 19.523], [-1.511, 6.981, 19.529], [-4.62, 4.302, 19.534], [-2.296, -1.517, 20.46], [-5.388, -4.229, 20.447], [-3.07, 2.499, 20.449], [-6.169, -0.193, 20.45], [-1.52, 0.7, 21.329], [-4.621, -1.979, 21.308], [-2.289, 4.736, 21.328], [-5.393, 2.071, 21.319]]}, "structure_relaxed_in_r2scan": {"lattice_angstrom": [[-1.553, 8.069, 0.0], [-6.212, -5.38, 0.0], [0.138, -2.428, 36.767]], "species": ["Ru", "Ru", "Ru", "Ru", "Ga", "Ga", "Ga", "Ga", "Ru", "Ru", "Ru", "Ga", "Ga", "Ga", "Ga", "N", "N", "N", "N", "N", "N", "N", "Al", "Al", "Al", "Al", "Al", "Al", "Al", "N", "N", "N", "N", "N", "N", "N", "Al", "Al", "Al", "Al", "Al", "Al", "Al", "N", "N", "N", "N", "N", "N", "N", "Al", "Al", "Al", "Al", "Al", "Al", "Al", "N", "N", "N", "N", "N", "N", "N", "Al", "Al", "Al", "Al", "Al", "Al", "Al", "N", "N", "N", "N", "N", "N", "N", "Al", "Al", "Al", "Al", "Al", "Al", "Al", "N", "N", "N", "N", "N", "N", "N", "Al", "Al", "Al", "Al", "Al", "Al", "Al", "N", "N", "N", "N", "N", "N", "N", "Al", "Al", "Al", "Al", "Al", "Al", "Al", "N", "N", "N", "N", "N", "N", "N", "Al", "Al", "Al", "Al", "Al", "Al", "Al", "N", "N", "N", "N", "N", "N", "N", "Al", "Al", "Al", "Al", "Al", "Al", "Al", "Ga", "Ga", "Ga", "Ga", "Ru", "Ru", "Ru", "Ga", "Ga", "Ga", "Ga", "Ru", "Ru", "Ru", "Ru", "Ga", "Ga", "Ga", "Ga", "Ru", "Ru", "Ru", "Ru", "Ga", "Ga", "Ga", "Ga", "Ru", "Ru", "Ru", "Ru", "Ga", "Ga", "Ga", "Ga", "Ru", "Ru", "Ru", "Ru", "Ga", "Ga", "Ga", "Ga"], "cartesian_positions_angstrom": [[-6.293, -4.027, -14.561], [-7.112, -0.003, -14.567], [-3.22, -1.29, -14.545], [-4.007, 2.671, -14.467], [-5.576, -1.712, -13.764], [-6.282, 2.254, -13.686], [-2.412, 0.911, -13.71], [-3.258, 4.892, -13.679], [-2.375, 7.041, -12.82], [-1.613, 3.02, -12.541], [-4.108, -3.205, -12.541], [-6.866, -0.059, -12.079], [-6.252, -4.256, -12.026], [-4.123, 2.919, -12.036], [-3.158, -0.967, -11.999], [-0.029, 0.078, -10.275], [-4.63, -2.726, -10.238], [-1.543, 2.695, -10.265], [-3.148, -0.069, -10.265], [-6.246, 0.016, -10.257], [-4.607, 2.666, -10.203], [-3.092, 5.41, -10.093], [-6.223, 1.828, -9.719], [-3.058, 1.741, -9.691], [-4.629, 4.511, -9.651], [-4.704, -0.932, -9.671], [-1.539, -0.9, -9.652], [-1.602, 4.468, -9.641], [-6.2, -3.515, -9.591], [-6.22, 1.8, -7.799], [-3.094, 1.776, -7.776], [-4.67, -0.898, -7.767], [-4.665, 4.474, -7.735], [-1.546, -0.863, -7.741], [-1.537, 4.466, -7.734], [-6.209, -3.574, -7.723], [-4.655, 2.681, -7.19], [-3.101, 5.386, -7.21], [-6.215, 0.007, -7.175], [-3.109, -0.003, -7.169], [-7.758, 2.696, -7.159], [-4.649, -2.686, -7.155], [-1.561, 2.686, -7.15], [-4.658, -2.685, -5.259], [-6.209, 0.006, -5.271], [-3.109, -0.002, -5.268], [-4.657, 2.684, -5.279], [0.008, 0.002, -5.262], [-1.557, 2.686, -5.256], [-3.104, 5.383, -5.283], [-6.21, -3.585, -4.679], [-1.556, 4.488, -4.689], [-4.66, -0.894, -4.679], [-6.207, 1.794, -4.679], [-1.551, -0.899, -4.688], [-3.109, 1.79, -4.68], [-4.652, 4.483, -4.693], [-6.212, -3.586, -2.781], [-1.553, 4.483, -2.781], [-4.659, -0.897, -2.781], [-6.212, 1.793, -2.781], [-1.553, -0.897, -2.781], [-3.106, 1.793, -2.781], [-4.659, 4.483, -2.781], [-4.659, -2.69, -2.193], [-6.212, 0.0, -2.193], [-3.106, 0.0, -2.193], [-4.659, 2.69, -2.193], [0.0, 0.0, -2.193], [-1.553, 2.69, -2.193], [-3.106, 5.38, -2.193], [-4.659, -2.69, -0.294], [-6.212, 0.0, -0.294], [-3.106, 0.0, -0.294], [-4.659, 2.69, -0.294], [0.0, 0.0, -0.294], [-1.553, 2.69, -0.294], [-3.106, 5.38, -0.294], [-6.212, -3.586, 0.294], [-1.553, 4.483, 0.294], [-4.659, -0.897, 0.294], [-6.212, 1.793, 0.294], [-1.553, -0.897, 0.294], [-3.106, 1.793, 0.294], [-4.659, 4.483, 0.294], [-6.212, -3.586, 2.193], [-1.553, 4.483, 2.193], [-4.659, -0.897, 2.193], [-6.212, 1.793, 2.193], [-1.553, -0.897, 2.193], [-3.106, 1.793, 2.193], [-4.659, 4.483, 2.193], [-4.659, -2.69, 2.781], [-6.212, 0.0, 2.781], [-3.106, 0.0, 2.781], [-4.659, 2.69, 2.781], [0.0, 0.0, 2.781], [-1.553, 2.69, 2.781], [-3.106, 5.38, 2.781], [-4.66, -2.688, 4.685], [-6.211, 0.002, 4.675], [-3.104, 0.003, 4.688], [-4.657, 2.686, 4.684], [0.003, -0.002, 4.686], [-1.551, 2.69, 4.687], [-3.1, 5.382, 4.685], [-6.212, -3.59, 5.269], [-1.543, 4.486, 5.269], [-4.664, -0.89, 5.264], [-6.21, 1.787, 5.272], [-1.551, -0.893, 5.271], [-3.103, 1.796, 5.275], [-4.655, 4.482, 5.254], [-4.652, 4.483, 7.148], [-4.669, -0.886, 7.162], [-1.537, 4.487, 7.171], [-6.209, -3.594, 7.178], [-6.207, 1.781, 7.176], [-1.552, -0.891, 7.183], [-3.102, 1.802, 7.189], [-4.648, -2.679, 7.712], [-3.096, 5.371, 7.73], [-4.671, 2.698, 7.748], [-3.122, -0.002, 7.751], [-1.541, 2.704, 7.76], [-7.747, 2.678, 7.764], [-6.209, -0.001, 7.819], [-4.638, -2.694, 9.596], [-3.111, 5.381, 9.623], [-4.661, 2.724, 9.656], [-3.136, -0.001, 9.658], [-7.736, 2.672, 9.684], [-1.535, 2.702, 9.677], [-6.211, -0.008, 9.738], [-3.116, 1.796, 10.173], [-1.554, -0.888, 10.176], [-6.179, -3.57, 10.182], [-4.656, 4.514, 10.201], [-4.639, -0.963, 10.376], [-1.614, 4.489, 10.4], [-6.159, 1.807, 10.425], [-6.219, -0.192, 12.466], [-2.242, -1.318, 12.572], [-5.591, -4.3, 12.587], [-2.933, 2.328, 12.625], [-4.603, -2.023, 12.971], [-5.416, 2.069, 13.075], [-2.364, 4.704, 13.075], [-4.648, 4.288, 14.223], [-1.541, 6.976, 14.144], [-3.87, 0.226, 14.153], [-0.767, 2.931, 14.157], [-2.298, -1.528, 15.043], [-5.433, -4.23, 15.048], [-6.203, -0.199, 14.988], [-3.103, 2.457, 15.062], [-5.422, 2.045, 15.941], [-2.318, 4.722, 15.936], [-4.645, -1.99, 15.91], [-1.539, 0.702, 16.03], [-0.763, 2.956, 16.781], [-3.874, 0.234, 16.791], [-1.539, 6.965, 16.789], [-4.634, 4.303, 16.874], [-6.203, -0.19, 17.736], [-3.077, 2.495, 17.76], [-5.432, -4.234, 17.743], [-2.292, -1.521, 17.766], [-1.524, 0.719, 18.69], [-4.639, -1.987, 18.572], [-2.303, 4.746, 18.681], [-5.417, 2.05, 18.605], [-0.742, 2.969, 19.512], [-3.874, 0.258, 19.482], [-1.516, 6.983, 19.516], [-4.635, 4.304, 19.535], [-2.311, -1.488, 20.441], [-5.403, -4.216, 20.421], [-3.093, 2.48, 20.432], [-6.161, -0.169, 20.459], [-1.516, 0.71, 21.344], [-4.635, -1.976, 21.23], [-2.309, 4.757, 21.294], [-5.405, 2.079, 21.313]]}}], "notes_on_the_results": {"notes": ["the search could add or remove atoms at the chemical potentials given, as if from a reservoir, and the interface energy includes what that gained; had the two crystals been their only source, with pure elements left over, the same cells would give 2.64 J/m², or less if those elements reacted in turn"]}, "run_times": ["structure search with the learned potential PET-MAD (184 atoms): 769 s on 16 vCPUs (AMD EPYC).", "r²SCAN relaxation in our DFT code (184 atoms): 274 s on 16 vCPUs (Intel Xeon).", "r²SCAN single point in our DFT code (184 atoms): 1,336 s on 16 vCPUs (Intel Xeon)."]}